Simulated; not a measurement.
{"material": "amorphous SiO₂/largely crystalline HfO₂ with an oxide layer of 75% Ba and 25% V", "family": "dipole layers between amorphous silica and largely crystalline hafnia", "design": {"dopant": "V", "codopant": "Ba", "share": 75}, "added_cations_1e14_per_cm2": {"Ba": 5.44, "V": 1.81}, "method": "Learned potentials made this structure. NEP89 quenched the two films, and PET-MAD relaxed them, and then, with every mass set to 25 u, melted the middle of the stack at 5000 K, held it at 3200 K for 4.5 ps, cooled it to 1400 K in 9 ps and then to 100 K, and relaxed it. r²SCAN at 500 eV (PAW, Γ point, dipole correction) then relaxed it for up to 12 steps, towards 0.12 eV/Å. Atoms tagged 0 stayed where the potentials put them, and those tagged 2 moved as one body. The undoped stacks' and crystalline oxides' values were calculated beforehand in the DFT code, with the same PAW files. A threshold shift is the vacuum step of a blank, which is the same stack with a layer of HfO₂, less this stack's.", "check_against_measurements": "This method missed its check: for six elements, differences between mean shifts were 0.32 V off, where 0.25 was allowed and predicting no change gives 0.44. That supports a large change's direction, and not its size. The other quantities are unchecked. No measured shift was compared for Ba. No measured shift was compared for V.", "limits": "There is no silicon channel, gate metal or fixed charge, and the layer was put at the interface by hand. The potentials have no explicit long-range electrostatics. PET-MAD's energies favour large dipoles more than r²SCAN's do, so it probably exaggerates differences between layers. The slab's free faces can set its gap. The melt's height is fixed by an assumed volume for each oxide, which the added thickness mostly repeats.", "note": "This is one small glass. Its step scatters from glass to glass by 0.6 to 1.2 V, depending on the layer, so only the mean of many is a prediction. A state's shares are as the DFT code divides it among the atoms, and another division would give other shares.", "zero_of_the_shifts": "The blank only adds HfO₂ to HfO₂, which should shift nothing, yet its vacuum step lies 0.26 ± 0.05 V from that of the stack with no layer, for an unknown cause. So the zero of these shifts is unsure by about that much, and those from the blank were mostly more negative than the measured ones.", "threshold_shift_of_all_cells_V": {"mean": -1.229, "standard_error": 0.091, "cells": 128, "mean_from_the_stack_with_no_layer": -0.965}, "r2SCAN": {"vacuum_step_hafnia_less_silica_eV": -0.981, "slab_gap_eV": 2.692, "highest_filled_state_shares": {"O": 0.95, "Si": 0.0, "Hf": 0.04, "V": 0.0, "Ba": 0.01}, "lowest_empty_state_shares": {"O": 0.29, "Si": 0.01, "Hf": 0.02, "V": 0.68, "Ba": 0.01}, "threshold_shift_V": -0.314, "largest_force_left_eV_per_angstrom": 0.105, "dopants": {"Ba": {"effective_coordination_number": 5.12, "oxygen_bond_angstrom": 2.681, "share_of_its_oxygens_on_Si": 0.26, "share_of_its_oxygens_on_Hf": 0.53}, "V": {"effective_coordination_number": 3.89, "oxygen_bond_angstrom": 1.709, "share_of_its_oxygens_on_Si": 0.25, "share_of_its_oxygens_on_Hf": 0.25}}, "Si_O_Si_bridges": 45, "oxygens_on_one_Si": 6, "O_O_bonds": 0}, "structure_from_the_learned_potentials": {"cell_angstrom": [10.5, 10.5, 30.0], "elements": "O O Si O O O O Si O O O Si O O O Si O Si Si O O O O O O O Si O Si Si O O O Si O O Si O Si O Si O O O O Si O O Si O Si O O O O Si O O Si O O Si Si O O Si Si O Si Si O O O O Hf O O O O O O O O O Hf Hf O Hf Hf O O Hf O Hf O O O Hf O Hf Hf O O O O O O Hf Hf O O O Hf Hf O O Hf O Hf O O Hf O O O Hf O O O O Hf Hf O Hf O O O Hf O O O O Hf Hf O O O O O V V Ba O Ba O Ba O O O Ba O Ba Ba", "tags": "1000100110000110010010110010011010101111100110011111001110000100111100112212111222122212111221121121212122212211121212112222122111122211211121211111111111111111111", "positions_angstrom": [[6.398, 9.246, 9.988], [10.329, 9.98, 5.568], [3.38, 1.358, 6.271], [6.757, 5.049, 8.465], [0.686, 9.326, 10.083], [6.169, 8.656, 5.768], [4.841, 9.188, 7.95], [3.603, 8.726, 12.048], [5.451, 4.915, 12.902], [3.032, 5.545, 5.343], [8.821, 7.913, 5.644], [7.364, 7.682, 6.311], [7.902, 3.769, 6.496], [8.149, 7.471, 10.435], [2.82, 2.381, 10.325], [0.332, 0.782, 6.386], [10.494, 8.426, 7.676], [4.039, 2.132, 9.285], [10.331, 9.633, 8.765], [9.469, 2.91, 8.492], [9.1, 5.065, 10.037], [4.723, 3.605, 9.092], [5.284, 5.871, 10.421], [4.964, 0.847, 9.758], [10.488, 4.592, 6.788], [1.016, 7.548, 5.377], [10.056, 3.789, 9.767], [3.54, 8.05, 6.005], [9.413, 3.357, 6.931], [4.493, 5.754, 11.842], [10.288, 2.951, 11.124], [0.295, 0.471, 7.99], [0.022, 1.168, 13.057], [10.304, 8.426, 6.046], [6.571, 3.643, 10.893], [1.853, 0.997, 5.95], [0.562, 8.527, 11.496], [8.68, 10.439, 14.454], [3.058, 3.189, 11.72], [8.466, 5.788, 12.412], [0.251, 2.739, 12.704], [9.912, 2.078, 6.064], [6.963, 6.157, 6.008], [4.476, 2.629, 12.272], [0.936, 4.507, 9.255], [3.625, 4.202, 6.109], [1.872, 6.428, 7.508], [1.985, 8.612, 12.219], [7.696, 8.53, 9.33], [3.839, 9.009, 10.426], [5.891, 4.539, 9.715], [1.883, 2.91, 12.761], [3.558, 1.579, 7.878], [3.666, 2.724, 5.419], [3.194, 4.808, 11.565], [4.921, 9.725, 9.48], [4.372, 9.761, 12.948], [4.324, 0.111, 5.804], [2.386, 6.914, 6.024], [5.187, 4.408, 6.476], [7.48, 7.823, 7.911], [10.093, 10.258, 13.715], [4.714, 9.126, 6.349], [2.556, 3.998, 7.332], [7.049, 7.549, 14.158], [9.101, 6.318, 11.049], [5.937, 3.384, 12.405], [9.932, 9.225, 12.444], [6.7, 4.818, 6.853], [1.29, 4.928, 7.744], [0.073, 6.997, 11.232], [8.768, 9.737, 9.191], [6.425, 5.813, 24.593], [1.175, 8.567, 22.832], [2.898, 3.799, 18.914], [1.167, 5.839, 22.641], [1.424, 7.664, 19.4], [1.368, 2.48, 19.041], [8.131, 4.408, 19.057], [4.679, 8.569, 22.821], [4.678, 0.594, 22.636], [6.426, 0.563, 24.588], [1.066, 5.009, 18.833], [2.923, 5.814, 24.587], [9.928, 9.687, 23.13], [8.174, 1.85, 24.225], [9.986, 4.68, 20.924], [8.174, 7.099, 24.223], [1.19, 1.075, 20.54], [4.404, 2.393, 18.977], [9.506, 6.758, 14.908], [4.675, 1.852, 24.219], [4.674, 3.317, 22.83], [4.596, 0.98, 20.53], [6.403, 4.677, 20.987], [9.925, 8.252, 24.657], [4.243, 7.702, 19.674], [8.122, 0.6, 20.547], [6.423, 8.254, 24.644], [4.875, 6.022, 20.576], [4.675, 7.104, 24.214], [8.732, 7.184, 18.772], [6.423, 3.004, 24.654], [9.902, 3.45, 17.071], [1.171, 3.315, 22.83], [9.922, 5.81, 24.593], [8.181, 8.564, 22.832], [10.01, 8.65, 19.377], [9.92, 4.434, 23.123], [9.922, 3.002, 24.65], [6.598, 7.192, 20.5], [2.927, 2.039, 20.979], [8.274, 6.004, 20.39], [2.922, 4.435, 23.123], [9.891, 9.951, 21.009], [2.928, 8.253, 24.644], [2.876, 9.069, 19.065], [9.928, 0.561, 24.602], [10.073, 3.55, 18.957], [2.942, 5.082, 20.804], [2.923, 3.003, 24.65], [2.928, 9.686, 23.119], [8.181, 0.588, 22.645], [4.676, 5.839, 22.637], [9.908, 7.24, 20.932], [1.173, 1.85, 24.222], [2.93, 0.562, 24.586], [6.59, 1.892, 20.191], [4.675, 10.206, 18.878], [6.331, 9.984, 21.023], [6.282, 3.48, 18.948], [6.425, 4.435, 23.124], [8.172, 3.31, 22.83], [1.172, 7.101, 24.221], [9.662, 1.89, 20.154], [6.274, 3.035, 17.07], [8.172, 5.838, 22.641], [1.035, 6.057, 20.562], [2.72, 9.242, 16.962], [2.988, 9.981, 20.938], [1.171, 0.592, 22.641], [1.29, 0.982, 16.487], [6.432, 9.686, 23.119], [6.163, 8.704, 19.199], [6.038, 7.935, 17.449], [6.821, 2.414, 13.267], [4.848, 4.985, 18.849], [3.052, 3.947, 16.978], [0.714, 9.579, 14.715], [1.176, 9.863, 16.412], [8.118, 6.251, 14.096], [4.064, 1.523, 16.525], [7.432, 5.048, 15.06], [8.185, 8.599, 16.281], [4.133, 7.196, 12.4], [6.754, 10.276, 12.602], [10.126, 3.686, 13.803], [1.184, 10.229, 19.111], [8.063, 9.771, 19.018], [0.793, 4.947, 15.748], [10.423, 9.062, 17.316], [5.289, 5.744, 16.218], [8.282, 2.554, 15.373]]}, "structure_after_r2SCAN": {"cell_angstrom": [10.5, 10.5, 30.0], "elements": "O O Si O O O O Si O O O Si O O O Si O Si Si O O O O O O O Si O Si Si O O O Si O O Si O Si O Si O O O O Si O O Si O Si O O O O Si O O Si O O Si Si O O Si Si O Si Si O O O O Hf O O O O O O O O O Hf Hf O Hf Hf O O Hf O Hf O O O Hf O Hf Hf O O O O O O Hf Hf O O O Hf Hf O O Hf O Hf O O Hf O O O Hf O O O O Hf Hf O Hf O O O Hf O O O O Hf Hf O O O O O V V Ba O Ba O Ba O O O Ba O Ba Ba", "tags": "1000100110000110010010110010011010101111100110011111001110000100111100112212111222122212111221121121212122212211121212112222122111122211211121211111111111111111111", "positions_angstrom": [[6.402, 9.271, 9.992], [10.329, 9.98, 5.568], [3.38, 1.358, 6.271], [6.757, 5.049, 8.465], [0.626, 9.29, 10.112], [6.169, 8.656, 5.768], [4.841, 9.188, 7.95], [3.61, 8.744, 12.024], [5.438, 4.98, 12.899], [3.032, 5.545, 5.343], [8.821, 7.913, 5.644], [7.364, 7.682, 6.311], [7.902, 3.769, 6.496], [8.212, 7.55, 10.407], [2.81, 2.415, 10.325], [0.332, 0.782, 6.386], [10.494, 8.426, 7.676], [4.029, 2.137, 9.288], [10.331, 9.633, 8.765], [9.469, 2.91, 8.492], [9.076, 5.109, 10.013], [4.723, 3.605, 9.092], [5.316, 5.895, 10.401], [4.944, 0.851, 9.769], [10.488, 4.592, 6.788], [1.016, 7.548, 5.377], [10.033, 3.839, 9.726], [3.54, 8.05, 6.005], [9.413, 3.357, 6.931], [4.516, 5.799, 11.813], [10.262, 2.986, 11.046], [0.295, 0.471, 7.99], [0.194, 1.116, 12.695], [10.304, 8.426, 6.046], [6.554, 3.646, 10.929], [1.853, 0.997, 5.95], [0.555, 8.493, 11.532], [8.817, 10.724, 14.37], [3.052, 3.26, 11.698], [8.335, 5.867, 12.375], [0.236, 2.724, 12.584], [9.912, 2.078, 6.064], [6.963, 6.157, 6.008], [4.45, 2.693, 12.29], [0.926, 4.544, 9.253], [3.625, 4.202, 6.109], [1.872, 6.428, 7.508], [2.001, 8.565, 12.21], [7.696, 8.578, 9.309], [3.83, 8.996, 10.4], [5.897, 4.535, 9.722], [1.837, 3.091, 12.725], [3.558, 1.579, 7.878], [3.666, 2.724, 5.419], [3.205, 4.876, 11.523], [4.922, 9.731, 9.481], [4.37, 9.78, 12.919], [4.324, 0.111, 5.804], [2.386, 6.914, 6.024], [5.187, 4.408, 6.476], [7.48, 7.823, 7.911], [10.191, 10.407, 13.62], [4.714, 9.126, 6.349], [2.556, 3.998, 7.332], [7.151, 7.874, 14.168], [9.073, 6.347, 11.043], [5.916, 3.445, 12.458], [9.976, 9.174, 12.547], [6.7, 4.818, 6.853], [1.29, 4.928, 7.744], [0.067, 6.954, 11.299], [8.754, 9.787, 9.124], [6.578, 7.0, 24.483], [1.328, 9.754, 22.723], [3.034, 5.021, 18.718], [1.32, 7.026, 22.531], [1.578, 8.824, 19.328], [1.552, 3.656, 18.925], [8.272, 5.569, 18.907], [4.832, 9.756, 22.711], [4.83, 1.781, 22.526], [6.578, 1.75, 24.479], [1.188, 6.156, 18.686], [3.076, 7.001, 24.477], [10.081, 10.874, 23.02], [8.326, 3.037, 24.116], [10.125, 5.835, 20.812], [8.327, 8.286, 24.113], [1.295, 2.264, 20.427], [4.496, 3.594, 18.961], [9.592, 6.794, 14.747], [4.828, 3.039, 24.11], [4.827, 4.504, 22.72], [4.722, 2.134, 20.451], [6.562, 5.857, 20.875], [10.078, 9.439, 24.548], [4.434, 8.832, 19.462], [8.253, 1.762, 20.45], [6.576, 9.441, 24.535], [5.042, 7.178, 20.427], [4.828, 8.291, 24.104], [9.0, 8.276, 18.688], [6.576, 4.191, 24.544], [9.971, 4.282, 16.929], [1.324, 4.502, 22.72], [10.075, 6.997, 24.483], [8.334, 9.751, 22.723], [10.182, 9.833, 19.321], [10.073, 5.621, 23.013], [10.074, 4.189, 24.541], [6.767, 8.347, 20.292], [3.039, 3.12, 20.941], [8.43, 7.141, 20.293], [3.074, 5.622, 23.013], [10.054, 11.16, 20.911], [3.081, 9.44, 24.534], [3.031, 10.206, 19.008], [10.081, 1.748, 24.492], [10.202, 4.682, 18.764], [3.097, 6.264, 20.648], [3.075, 4.19, 24.54], [3.081, 10.873, 23.009], [8.333, 1.775, 22.535], [4.829, 7.026, 22.528], [10.061, 8.42, 20.864], [1.326, 3.037, 24.112], [3.082, 1.749, 24.477], [6.712, 3.065, 20.179], [4.819, 11.377, 18.741], [6.481, 11.13, 20.903], [6.434, 4.575, 18.871], [6.578, 5.622, 23.014], [8.324, 4.497, 22.72], [1.325, 8.288, 24.112], [9.78, 3.067, 19.996], [6.496, 3.736, 17.154], [8.325, 7.025, 22.531], [1.163, 7.193, 20.441], [2.837, 10.316, 16.897], [3.184, 11.076, 20.85], [1.323, 1.779, 22.531], [1.4, 1.912, 15.939], [6.584, 10.874, 23.009], [6.342, 9.877, 19.009], [6.344, 9.092, 17.257], [6.75, 2.537, 13.432], [5.03, 6.134, 18.675], [3.246, 5.006, 16.778], [0.863, 9.98, 14.696], [1.308, 10.799, 16.224], [8.096, 6.454, 14.047], [4.289, 2.488, 16.57], [7.303, 5.384, 15.046], [8.68, 8.8, 16.222], [4.164, 7.227, 12.409], [6.76, 10.382, 12.702], [9.993, 3.55, 13.698], [1.352, 11.398, 19.018], [8.242, 10.911, 18.944], [1.04, 4.99, 15.166], [10.498, 10.296, 17.225], [5.296, 6.856, 16.004], [8.341, 2.84, 15.532]]}, "run_times": ["melt and quench of 2 cells with the learned potential PET-MAD, 64 runs (163 atoms): 2,195 to 5,053 s each on 4 vCPUs (AMD EPYC, Intel Xeon).", "r²SCAN relaxation, 128 runs (163 atoms): 127 to 901 s each on 16 vCPUs (AMD EPYC, Intel Xeon).", "HSE06 single point, 4 runs (163 atoms): 440 to 866 s each on 16 vCPUs (AMD EPYC, Intel Xeon)."]}